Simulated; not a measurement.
{"property": "energy of a planar fault", "host": "Ir3Ta", "host_structure": "L1₂", "fault": "antiphase boundary on (1 1 1), with a shift of 1/2[1 -1 0]", "series": ["The antiphase boundary on (1 1 1), with a shift of 1/2[1 -1 0] in L1₂ crystals", "Planar faults in L1₂ Ir3Ta"], "definition": "The energy is the excess over the perfect crystal, for each unit of the fault's area.", "method": "r²SCAN, with plane waves and PAW, in a periodic cell of 44 atoms with no vacuum, and one fault in its 25 Å. The learned potential PET-MAD relaxed 4 shaken starts, and 4 in cells doubled in the plane. r²SCAN relaxed the ideal structure, the potential's lowest and a shake of the best, with the atoms and the cell's third vector free. No atom was added or removed. The plane waves faded out smoothly about a cutoff of 570 eV, with Gaussian smearing of 0.2 eV, and energies are taken to zero width. It was relaxed on 8×8×2 k-points, and its energy is on 15×15×4. The DFT code's search for lower electronic states ran on each final structure, on the coarser mesh, and included magnetic ones. PBEsol, RPBE and LDA repeated it as single points on r²SCAN's structures, at 330, 330 and 330 eV. The structures were scaled by 0.996 for PBEsol, 1.010 for RPBE and 0.991 for LDA, which brings the pure host to that functional's own volume. There is no spin–orbit coupling, and no vibration or temperature. Neighbours are listed out to 3.36 Å, or to 1.22 times the nearest one's distance if that is more.", "known_errors": "This method missed its check against measurements. On 15 faults in eight ordered metals the median error was 41% (57 mJ/m²), 13 were too high, seven of them twofold or more, and only 52 of 75 pairs were in the right order. Cells half as long again moved 14 faults' energies by 1.2 mJ/m² (0.5%) on average, and at most by 9 (2.5%). A search with about three times the starts changed none of 19 boundaries drawn at random. A metal's expansion is an estimate, corrected by the finer mesh's stress and a guessed stiffness, and can differ by 0.05 Å from its relaxed structure's.", "fault_energy_mJ_per_m2": {"r2SCAN": 803, "PBEsol": 784, "RPBE": 711, "LDA": 799}, "agreement": "The methods agree on the sign. They span 92, or 12% of their mean size.", "at_the_fault_r2SCAN": {"energy_for_each_cell_of_the_plane_meV": 1319.1, "area_of_that_cell_ang2": 26.33, "on_the_coarser_mesh_mJ_per_m2": 822, "expansion_along_the_normal_ang": 0.04, "nearest_inequivalent_atoms": [{"element": "Ir", "height_ang": -3.37, "neighbours_ang": "1 Ta at 2.693, 2 Ir at 2.736, 2 Ir at 2.749, 3 Ta at 2.759, 2 Ir at 2.765, 2 Ir at 2.808", "bader_charge_e": -0.61}, {"element": "Ir", "height_ang": -3.35, "neighbours_ang": "1 Ir at 2.728, 1 Ta at 2.731, 2 Ir at 2.750, 1 Ta at 2.755, 3 Ir at 2.757, 2 Ta at 2.762, 2 Ir at 2.766", "bader_charge_e": -0.59}, {"element": "Ta", "height_ang": -3.29, "neighbours_ang": "1 Ir at 2.649, 4 Ir at 2.756, 2 Ir at 2.761, 2 Ir at 2.768, 2 Ir at 2.800, 1 Ir at 2.812", "bader_charge_e": 1.8}, {"element": "Ta", "height_ang": -1.16, "neighbours_ang": "1 Ir at 2.693, 2 Ir at 2.731, 2 Ir at 2.736, 2 Ir at 2.757, 2 Ir at 2.772, 2 Ir at 2.782, 1 Ta at 3.017", "bader_charge_e": 1.72}, {"element": "Ir", "height_ang": -1.15, "neighbours_ang": "1 Ta at 2.649, 4 Ir at 2.730, 2 Ir at 2.749, 2 Ta at 2.757, 2 Ir at 2.787, 1 Ir at 2.966", "bader_charge_e": -0.45}, {"element": "Ir", "height_ang": -1.06, "neighbours_ang": "1 Ir at 2.710, 1 Ir at 2.731, 1 Ta at 2.736, 1 Ir at 2.749, 1 Ir at 2.767, 2 Ta at 2.770, 1 Ta at 2.782, 1 Ir at 2.787, 2 Ir at 2.806, 1 Ir at 2.839", "bader_charge_e": -0.65}, {"element": "Ir", "height_ang": 1.16, "neighbours_ang": "1 Ir at 2.710, 1 Ir at 2.731, 1 Ta at 2.736, 1 Ir at 2.749, 1 Ir at 2.767, 2 Ta at 2.770, 1 Ta at 2.782, 1 Ir at 2.787, 2 Ir at 2.806, 1 Ir at 2.839", "bader_charge_e": -0.65}, {"element": "Ta", "height_ang": 1.26, "neighbours_ang": "1 Ir at 2.693, 2 Ir at 2.731, 2 Ir at 2.736, 2 Ir at 2.757, 2 Ir at 2.772, 2 Ir at 2.782, 1 Ta at 3.017", "bader_charge_e": 1.72}, {"element": "Ta", "height_ang": 3.39, "neighbours_ang": "1 Ir at 2.649, 4 Ir at 2.756, 2 Ir at 2.761, 2 Ir at 2.768, 2 Ir at 2.800, 1 Ir at 2.812", "bader_charge_e": 1.8}, {"element": "Ir", "height_ang": 3.46, "neighbours_ang": "1 Ir at 2.728, 1 Ta at 2.731, 2 Ir at 2.750, 1 Ta at 2.755, 3 Ir at 2.757, 2 Ta at 2.762, 2 Ir at 2.766", "bader_charge_e": -0.59}]}, "starts_on_the_coarser_mesh_r2SCAN": [{"start": "the ideal structure", "atoms": 44, "energy_mJ_per_m2": 822, "sideways_move_from_the_ideal_ang": 0.1, "ended": "as the one given"}, {"start": "the potential's lowest", "atoms": 44, "energy_mJ_per_m2": 822, "sideways_move_from_the_ideal_ang": 0.1}, {"start": "a shake of the best", "atoms": 44, "energy_mJ_per_m2": 822, "sideways_move_from_the_ideal_ang": 0.1}], "perfect_crystal_r2SCAN": {"space_group": "Pm-3m (221)", "unstrained_cell_to_which_the_indices_refer": {"a_ang": 3.899, "b_ang": 3.899, "c_ang": 3.899, "alpha": 90.0, "beta": 90.0, "gamma": 90.0}, "bulk_modulus_at_fixed_shape_and_sites_GPa": 349, "atoms": [{"element": "Ir", "neighbours_ang": "8 Ir at 2.757, 4 Ta at 2.757", "bader_charge_e": -0.6}, {"element": "Ta", "neighbours_ang": "12 Ir at 2.757", "bader_charge_e": 1.8}]}, "structure_r2SCAN": {"space_group": "C2/m (12)", "cell_ang": [[5.514, 0.0, 0.0], [2.757, 4.775, 0.0], [1.288, 0.744, 24.806]], "atoms_ang": ["Ir 4.185 4.008 1.113", "Ir 5.563 1.621 1.113", "Ir 6.942 4.008 1.112", "Ta 2.807 1.621 1.109", "Ir 4.183 0.824 3.361", "Ir 2.805 3.210 3.361", "Ir 1.428 0.824 3.365", "Ta 5.562 3.211 3.376", "Ir 6.946 2.418 5.618", "Ir 5.567 4.806 5.618", "Ir 4.186 2.417 5.612", "Ta 8.327 4.808 5.596", "Ir 4.177 4.003 7.860", "Ir 5.555 1.616 7.860", "Ir 6.942 4.008 7.845", "Ta 2.801 1.617 7.925", "Ir 4.232 0.824 10.158", "Ir 2.830 3.253 10.158", "Ir 1.447 0.835 10.064", "Ta 5.610 3.239 10.055", "Ir 5.426 4.752 12.371", "Ir 6.828 2.323 12.371", "Ir 8.211 4.741 12.465", "Ta 4.048 2.337 12.474", "Ir 5.481 1.573 14.669", "Ir 4.103 3.960 14.669", "Ir 2.716 1.568 14.684", "Ta 6.857 3.959 14.604", "Ir 2.712 3.158 16.911", "Ir 4.091 0.770 16.911", "Ir 5.472 3.159 16.917", "Ta 1.331 0.768 16.933", "Ir 5.476 4.752 19.168", "Ir 6.853 2.366 19.168", "Ir 8.230 4.752 19.164", "Ta 4.096 2.365 19.153", "Ir 5.473 1.569 21.416", "Ir 4.095 3.956 21.416", "Ir 2.717 1.568 21.417", "Ta 6.851 3.955 21.420", "Ir 2.716 3.160 23.668", "Ir 4.095 0.772 23.668", "Ir 5.473 3.160 23.668", "Ta 1.337 0.772 23.668"]}, "run_times": ["r²SCAN relaxation of the perfect crystal, in the DFT code (4 atoms): 40 s on 8 vCPUs (AMD EPYC).", "a search of a boundary's structures on the learned potential PET-MAD (44 atoms): 35 s on 16 vCPUs (Intel Xeon).", "r²SCAN relaxation of a fault, with single points of it and of the perfect crystal, in the DFT code (44 atoms): 1,907 s on 16 vCPUs (AMD EPYC).", "PBEsol search for the perfect crystal's volume, in the DFT code (4 atoms): 6 s on 8 vCPUs (AMD EPYC).", "PBEsol single points on r²SCAN's structures, in the DFT code (44 atoms): 589 s on 16 vCPUs (AMD EPYC 9755).", "RPBE search for the perfect crystal's volume, in the DFT code (4 atoms): 7 s on 8 vCPUs (AMD EPYC).", "RPBE single points on r²SCAN's structures, in the DFT code (44 atoms): 709 s on 16 vCPUs (Intel Xeon 6975P-C).", "LDA search for the perfect crystal's volume, in the DFT code (4 atoms): 5 s on 8 vCPUs (AMD EPYC).", "LDA single points on r²SCAN's structures, in the DFT code (44 atoms): 604 s on 16 vCPUs (AMD EPYC 9755)."]}